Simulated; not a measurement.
{"formula": "Ba2Ag4In3Ga", "space_group": "P-4m2", "property": "relaxed structure and formation energy", "method": {"name": "r²SCAN", "program": "dft", "known_error": "On alloys and other crystals with few anions or none in our tests, it missed measured formation enthalpies by 0.05 eV per atom and volumes by 1.5% on average. Its competing phases and elements may have used any of our builds. Put on one zero, their energies agreed within 0.13 meV per atom in nine of ten, but about one magnetic run in fifty ended in another state."}, "notes": ["A learned potential took the relaxation's first steps, and DFT finished it. No distortion of lower symmetry was looked for, except any that an order of spins or orbitals brings, so the crystal may be unstable against one.", "The hull is built from a list of measured and predicted phases of these elements, in the same method. Most of those were relaxed by a learned potential and then loosely by DFT, which in a few left the potential's cell as it was.", "In our tests the cohesive energies of 22 transition metals missed by 0.4 eV per atom on average, and a compound carries its elements' errors in proportion.", "The states at the Fermi level are averaged over about 0.1 eV.", "A label such as Ag1 counts that element's sites, in the structure's order.", "The formation energy is relative to bcc Ba, fcc Ag, tetragonal In and α-Ga.", "Our list of phases has no other structure of this formula, so none was compared."], "structure": {"cell": {"a": 4.838, "c": 11.206}, "sites": [["Ba", "2g", 0, 0.5, 0.2525], ["Ag", "1a", 0, 0, 0], ["Ag", "1b", 0.5, 0.5, 0], ["Ag", "2g", 0, 0.5, 0.6244], ["In", "1c", 0.5, 0.5, 0.5], ["In", "2g", 0, 0.5, 0.8763], ["Ga", "1d", 0, 0, 0.5]], "relaxed_in": "r²SCAN", "before_relaxation": {"source": "a calculated one from the Alexandria database", "space_group": "P-4m2", "cell": {"a": 4.8, "c": 11.685}, "sites": [["Ba", "2g", 0, 0.5, 0.2549], ["Ag", "1a", 0, 0, 0], ["Ag", "1b", 0.5, 0.5, 0], ["Ag", "2g", 0, 0.5, 0.6273], ["In", "1c", 0.5, 0.5, 0.5], ["In", "2g", 0, 0.5, 0.8709], ["Ga", "1d", 0, 0, 0.5]]}}, "values": {"formation_energy_eV_per_atom": -0.322, "energy_above_hull_meV_per_atom": 63, "cohesive_energy_eV_per_atom": 2.88, "band_gap_eV": 0.0, "states_at_fermi_level_per_eV_per_atom": 0.64, "unenhanced_sommerfeld_coefficient_mJ_per_K2_per_mol_of_atoms": 1.5, "density_g_per_cm3": 7.09, "volume_Å3_per_atom": 26.23, "magnetic_order": "none", "dimensions_of_bonding": 3, "is_polar": false, "nearest_neighbours_Å": {"Ag–Ga": 2.79, "Ag–In": 2.79, "Ba–In": 3.68}, "neighbours": {"Ba": "6 In (2 at 3.68 and 4 at 3.71 Å), 2 Ga at 3.68 Å and 8 Ag (4 at 3.69 and 4 at 3.72 Å)", "Ag1 and Ag2": "4 In at 2.79 Å, 4 Ag at 3.42 Å and 4 Ba at 3.72 Å [distorted cuboctahedron]", "Ag3": "3 In (2 at 2.79 and 1 at 2.82 Å), 2 Ga at 2.79 Å and 4 Ba at 3.69 Å", "In1": "4 Ag at 2.79 Å, 4 Ga at 3.42 Å and 4 Ba at 3.68 Å", "In2": "5 Ag (4 at 2.79 and 1 at 2.82 Å) and 4 Ba at 3.71 Å", "Ga": "4 Ag at 2.79 Å, 4 In at 3.42 Å and 4 Ba at 3.68 Å"}, "lowest_mixture_of_other_formulas": [{"formula": "BaIn2", "space_group": "Imma", "share_of_atoms": 0.45, "formation_energy_eV_per_atom": -0.655, "structure_is_from": "the Materials Project"}, {"formula": "BaAg13", "space_group": "Fm-3c", "share_of_atoms": 0.35, "formation_energy_eV_per_atom": -0.075, "structure_is_by_analogy": true}, {"formula": "BaGa4", "space_group": "I4/mmm", "share_of_atoms": 0.125, "formation_energy_eV_per_atom": -0.509, "structure_is_from": "the Materials Project"}, {"formula": "Ag", "share_of_atoms": 0.075}], "energy_above_that_mixture_meV_per_atom": 63}, "notes_on_the_results": {"notes": ["No lower state came from starting with parallel spins. The first, coarse run had moments, which died in the relaxation."]}, "run_times": {"relaxation_and_ground_state": ["The learned potential PET-MAD, first guess at the structure, which DFT may not use (10 atoms): 15 s on 4 vCPUs (AMD EPYC).", "r²SCAN single point, 5 runs (10 atoms): from 13 s (128 k-points, light settings) to 31 s (384 k-points) on 4 vCPUs (AMD EPYC), summing to 1.7 min.", "r²SCAN relaxation, 2 runs (10 atoms, 144 k-points, spin-polarised, 4 steps): 19 to 20 s each on 16 vCPUs (AMD EPYC).", "r²SCAN single point with band energies (10 atoms, 192 k-points, bands at 104 k-points): 19 s on 16 vCPUs (AMD EPYC).", "Together these used 23 vCPU-minutes."]}}